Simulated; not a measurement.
{"formula": "KNa2NpI6", "space_group": "R3", "property": "relaxed structure and formation energy", "method": {"name": "r²SCAN+rVV10", "program": "dft", "known_error": "On compounds of Pa to Cm in our tests, with or without rVV10, it missed over 50 measured formation enthalpies by 0.07 to 0.08 eV per atom and 147 volumes by 2.2% on average. Its competing phases and elements may have used any of our builds."}, "notes": ["A learned potential took the relaxation's first steps, and DFT finished it. No distortion of lower symmetry was looked for, except any that an order of spins or orbitals brings, so the crystal may be unstable against one.", "The values with spin–orbit coupling rest on a further run, with no atom moved and the spins started along c. All the others leave it out. With Pa to Cm we haven't tested the coupling's effect on the formation energy against measurement, and it can differ much between functionals and between programs.", "In our tests the cohesive energies of Th to Cm missed by up to 1 eV per atom.", "A label such as Na1 counts that element's sites, in the structure's order.", "The formation energy is relative to bcc K, bcc Na, α-Np and solid I₂.", "Our list of phases has no other structure of this formula, so none was compared.", "A partly filled 5f shell has several states in r²SCAN, and a calculation can end in one that is up to 0.1 eV per atom above the lowest, with another gap and another ranking of the magnetic orders.", "The moments on neptunium are the spins alone, without the orbital moment, which opposes the spin and is usually as large or larger. The real moments on neptunium, and their order, may be quite different, or they may vanish.", "Neptunium has no stable isotope, so this crystal is radioactive.", "r²SCAN+rVV10 can choose the wrong magnetic order, or give one to a crystal that really has none."], "caution": "Some of these results are doubtful; see the notes after them.", "values": {"formation_energy_eV_per_atom": -1.462, "energy_above_hull_meV_per_atom": 44, "cohesive_energy_eV_per_atom": 3.14, "band_gap_eV": 1.88, "gap_is_direct": false, "least_direct_gap_eV": 1.89, "density_g_per_cm3": 4.35, "volume_Å3_per_atom": 41.37, "magnetic_order": "ferromagnetic", "kind_of_order_is_decided_in_this_method": false, "net_moment_μB_per_formula_unit": 4.0, "formation_energy_with_spin_orbit_eV_per_atom": -1.424, "band_gap_with_spin_orbit_eV": 1.83, "dimensions_of_bonding": 3, "is_polar": true, "nearest_neighbours_Å": {"Np–I": 3.13, "Na–I": 3.14, "K–I": 3.39}, "neighbours": {"K": "6 I (3 at 3.39 and 3 at 3.53 Å) [KI₆ octahedron, angles 81 to 103°]", "Na1": "6 I (3 at 3.14 and 3 at 3.23 Å) [NaI₆ octahedron, angles 84 to 96°]", "Na2": "6 I (3 at 3.17 and 3 at 3.25 Å) [NaI₆ octahedron, angles 80 to 97°]", "Np": "6 I at 3.13 Å [NpI₆ octahedron, angles 84 to 96°]", "I1": "1 Np at 3.13 Å, 2 Na at 3.17 and 3.23 Å and 1 K at 3.53 Å", "I2": "1 Np at 3.13 Å, 2 Na at 3.14 and 3.25 Å and 1 K at 3.39 Å"}, "lowest_mixture_of_other_formulas": [{"formula": "NaI", "space_group": "Fm-3m", "share_of_atoms": 0.4, "formation_energy_eV_per_atom": -1.472, "structure_is_from": "the Materials Project"}, {"formula": "K2NpI5", "space_group": "Pnma", "share_of_atoms": 0.4, "formation_energy_eV_per_atom": -1.581, "structure_is_by_analogy": true}, {"formula": "NpI3", "space_group": "Cmcm", "share_of_atoms": 0.2, "formation_energy_eV_per_atom": -1.425, "structure_is_from": "the Materials Project"}], "energy_above_that_mixture_meV_per_atom": 44}, "structure": {"cell": {"a": 8.016, "c": 22.304}, "sites": [["K", "3a", 0, 0, 0], ["Na", "3a", 0, 0, 0.1881], ["Na", "3a", 0, 0, 0.6994], ["Np", "3a", 0, 0, 0.5133], ["I", "9b", 0.0077, 0.3339, 0.1049], ["I", "9b", 0.0555, 0.7105, 0.2689]], "relaxed_in": "r²SCAN+rVV10", "before_relaxation": {"source": "a calculated one from the Alexandria database", "space_group": "R3", "cell": {"a": 8.188, "c": 22.785}, "sites": [["K", "3a", 0, 0, 0], ["Na", "3a", 0, 0, 0.1903], ["Na", "3a", 0, 0, 0.7016], ["Np", "3a", 0, 0, 0.5137], ["I", "9b", 0.0155, 0.3391, 0.1063], ["I", "9b", 0.0599, 0.7064, 0.2678]]}}, "notes_on_the_results": {"notes": ["The hull is built from a list of measured and predicted phases of these elements, in the same method. Most of those were relaxed by a learned potential and then loosely by DFT, which in a few left the potential's cell as it was. Where a further search of such a phase's structure and magnetic order ended lower and lowers the hull, that result counts.", "Through its 6 I, Na1 shares edges with 3 Np, and corners with 6 Na (Na–I–Na 129 to 145°). Through its 6 I, Na2 shares a face with 1 Np, and corners with 6 Na (Na–I–Na 129 to 145°) and 3 Np. Through its 6 I, Np shares a face with 1 Na, edges with 3 Na, and corners with 3 Na. That count leaves out K.", "The magnetic order is undecided, since the lowest states are too close to rank with confidence. The spins lie 8.0 Å or more apart and hardly couple, so they would be paramagnetic at all but the lowest temperatures.", "The gap depends on the order: in r²SCAN+rVV10 and on the same k-points, another state, with opposed spins and no net moment, has a gap that is 0.07 eV wider.", "The band gap is indirect, from Γ to the zone-boundary point k = (0, 0, 1.5). Both edges of the gap belong to the majority spin. The least direct gap within one spin lies at Γ. r²SCAN puts the filled 5f levels of neptunium too high and the empty ones too low, so the real gap may be much wider than r²SCAN's, as it was by 1.5 to 2 eV in our tests of three dioxides. Here k is in the reciprocal axes of the conventional cell."]}, "run_times": {"relaxation_and_ground_state": ["The learned potential PET-OMat, first guess at the structure, which DFT may not use (10 atoms): 9 s on 4 vCPUs (Intel Xeon).", "r²SCAN+rVV10 single point, 3 runs (10 atoms, spin-polarised): from 58 s (16 k-points, light settings) to 2.4 min (25 k-points) on 4 vCPUs (Intel Xeon), summing to 4.5 min.", "r²SCAN+rVV10 single point, 3 runs (20 atoms, spin-polarised, light settings): from 33 s (8 k-points) to 71 s (16 k-points) on 16 vCPUs (Intel Xeon), summing to 2.4 min.", "r²SCAN+rVV10 relaxation, 3 runs (spin-polarised): from 3.6 min (10 atoms, 100 k-points, 2 steps) to 4.9 min (10 atoms, 25 k-points, 10 steps) on 16 vCPUs (Intel Xeon), summing to 13 min.", "r²SCAN+rVV10 single point with band energies, 3 runs (10 atoms, spin-polarised): from 52 s (100 k-points, bands at 45 k-points) to 2.2 min (100 k-points, bands at 21 k-points) on 16 vCPUs, summing to 4.2 min.", "r²SCAN+rVV10+SOC single point with band energies (10 atoms, 16 k-points, bands at 14 k-points): 3.6 min on 16 vCPUs (Intel Xeon).", "Together these used 6.4 vCPU-hours."]}}